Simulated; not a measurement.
{"formula": "In2S3", "space_group": "P6_1", "property": "band gap under pressure", "method": {"name": "r²SCAN+rVV10, from cells of slightly less and more volume with the shape and atoms relaxed, at 0 K", "program": "dft", "known_error": "In our tests of r²SCAN on nine mostly stiff crystals without moments, the gap's dE/d ln V was on average 1.0 eV from the measured one and its dE/dP 7 meV per GPa, though a soft crystal's error per GPa can be many times that."}, "notes": ["The remaining notes are on the crystal's structure and ground state.", "The gap in r²SCAN+rVV10 is typically 20 to 30% too narrow, by our tests."], "caution": "Some of these results are doubtful; see the notes after them.", "values": {"gap_slope_with_pressure_meV_per_GPa": -15.9, "gap_slope_with_log_volume_eV": 0.45, "least_direct_gap_slope_with_log_volume_eV": 0.45, "hydrostatic_bulk_modulus_GPa": 28.4}, "measured": ["Measured on In2S3 (I41/amd): bulk modulus 57 GPa (powder, 300 K, synchrotron X-ray diffraction in a diamond anvil cell).", "Measured on In2S3 (I41/amd): bulk modulus 63 GPa (powder, high-pressure X-ray diffraction).", "Measured on In2S3 (spinel, Fd-3m): pressure slope of the gap 76 meV/GPa (298 K, indirect gap, optical absorption)."], "structure": {"cell": {"a": 6.93, "c": 18.528}, "sites": [["In", "6a", -0.0058, 0.2975, 0], ["In", "6a", 0.0231, 0.3545, 0.3597], ["S", "6a", 0.0305, 0.3504, 0.4952], ["S", "6a", 0.0408, 0.3607, 0.1455], ["S", "6a", 0.0716, 0.7306, 0.3558]], "relaxed_in": "r²SCAN+rVV10", "starting_structure": "a guess, made by putting other elements into another crystal's structure, and relaxing or resizing it with learned potentials"}, "ground_state": {"method": "r²SCAN+rVV10", "program": "dft", "energy_above_hull_meV_per_atom": 42, "band_gap_eV": 2.13, "magnetic_order": "none"}, "notes_on_the_results": {"notes": ["With 2% less and more volume (steps of 0.02 in ln V), and the shape and atoms relaxed, the pressure changes by +0.59 and −0.54 GPa, which is a bulk modulus of 28.4 GPa. Each 1% of volume changes a by 0.30% and c by 0.41%.", "The r²SCAN+rVV10 gap changes by −12 meV when squeezed and by +6 meV when stretched, so dE/d ln V is 0.45 eV and dE/dP is −15.9 meV per GPa. The two sides differ, so that slope is rough.", "The gap stays direct, so the least direct gap has nearly the same slope.", "A slope of under 1 eV in the volume is within the method's error, so even its sign is unsure.", "The remaining notes are on the crystal's structure and ground state.", "The crystal lies 42 meV per atom above another structure of this formula, a measured one (COD 4000813) in space group I4_1/amd."]}, "run_times": {"this_property": ["r²SCAN+rVV10 relaxation in a fixed cell, 7 runs (30 atoms, 54 k-points): from 20 s (1 step) to 47 s (5 steps) on 16 vCPUs (AMD EPYC), summing to 3.9 min.", "r²SCAN+rVV10 single point with band energies, 3 runs (30 atoms, 32 k-points, bands at 24 k-points): 21 to 25 s each on 16 vCPUs (AMD EPYC), summing to 68 s.", "Together these used 80 vCPU-minutes."]}}